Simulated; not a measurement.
{"material": "amorphous SiO₂/largely crystalline HfO₂ with an oxide layer of 75% V and 25% La", "family": "dipole layers between amorphous silica and largely crystalline hafnia", "design": {"dopant": "La", "codopant": "V", "share": 75}, "added_cations_1e14_per_cm2": {"La": 1.81, "V": 5.44}, "method": "Learned potentials made this structure. NEP89 quenched the two films, and PET-MAD relaxed them, and then, with every mass set to 25 u, melted the middle of the stack at 5000 K, held it at 3200 K for 4.5 ps, cooled it to 1400 K in 9 ps and then to 100 K, and relaxed it. r²SCAN at 500 eV (PAW, Γ point, dipole correction) then relaxed it for up to 12 steps, towards 0.12 eV/Å. Atoms tagged 0 stayed where the potentials put them, and those tagged 2 moved as one body. The undoped stacks' and crystalline oxides' values were calculated beforehand in the DFT code, with the same PAW files. A threshold shift is the vacuum step of a blank, which is the same stack with a layer of HfO₂, less this stack's.", "check_against_measurements": "This method missed its check: for six elements, differences between mean shifts were 0.32 V off, where 0.25 was allowed and predicting no change gives 0.44. That supports a large change's direction, and not its size. The other quantities are unchecked. No measured shift was compared for V.", "limits": "There is no silicon channel, gate metal or fixed charge, and the layer was put at the interface by hand. The potentials have no explicit long-range electrostatics. PET-MAD's energies favour large dipoles more than r²SCAN's do, so it probably exaggerates differences between layers. The slab's free faces can set its gap. The melt's height is fixed by an assumed volume for each oxide, which the added thickness mostly repeats.", "note": "This is one small glass. Its step scatters from glass to glass by 0.6 to 1.2 V, depending on the layer, so only the mean of many is a prediction. A state's shares are as the DFT code divides it among the atoms, and another division would give other shares.", "zero_of_the_shifts": "The blank only adds HfO₂ to HfO₂, which should shift nothing, yet its vacuum step lies 0.26 ± 0.05 V from that of the stack with no layer, for an unknown cause. So the zero of these shifts is unsure by about that much, and those from the blank were mostly more negative than the measured ones.", "threshold_shift_of_all_cells_V": {"mean": -0.343, "standard_error": 0.073, "cells": 127, "mean_from_the_stack_with_no_layer": -0.077}, "r2SCAN": {"vacuum_step_hafnia_less_silica_eV": -0.73, "slab_gap_eV": 2.165, "highest_filled_state_shares": {"Si": 0.0, "O": 0.95, "Hf": 0.05, "La": 0.0, "V": 0.01}, "lowest_empty_state_shares": {"Si": 0.0, "O": 0.26, "Hf": 0.01, "La": 0.01, "V": 0.72}, "threshold_shift_V": -1.048, "largest_force_left_eV_per_angstrom": 0.115, "dopants": {"La": {"effective_coordination_number": 6.51, "oxygen_bond_angstrom": 2.487, "share_of_its_oxygens_on_Si": 0.29, "share_of_its_oxygens_on_Hf": 0.43}, "V": {"effective_coordination_number": 3.91, "oxygen_bond_angstrom": 1.714, "share_of_its_oxygens_on_Si": 0.05, "share_of_its_oxygens_on_Hf": 0.55}}, "Si_O_Si_bridges": 46, "oxygens_on_one_Si": 4, "O_O_bonds": 0}, "structure_from_the_learned_potentials": {"cell_angstrom": [10.5, 10.5, 30.0], "elements": "Si O O Si O O O O O O O O O O Si O O O O Si O Si O Si O O O Si O O Si O Si Si O O O O O Si O O Si Si Si Si Si O O O O O O Si Si O O O Si Si Si Si O O O O O O Si Si O O O O O Hf O O Hf Hf O O O Hf Hf O Hf O Hf O O Hf O O O O O O O O O O Hf Hf O Hf O Hf Hf Hf O O Hf O O O O O O O O Hf O O O O O O Hf O O Hf O Hf Hf O Hf O Hf Hf Hf O O O O O O La V O O V O O V O O O O La O O O O O V V O V O", "tags": "01100000110010110111111101010010011001101110101111100110110000110000011012222112121222122211122222122121112111112111221112112121122211112221212211111111111111111111111111", "positions_angstrom": [[5.218, 5.362, 8.03], [2.312, 6.5, 11.04], [7.704, 6.337, 9.561], [4.324, 3.213, 6.141], [1.137, 1.319, 5.956], [6.629, 0.207, 6.159], [0.399, 10.289, 8.111], [4.559, 6.758, 7.471], [2.454, 4.454, 9.697], [3.527, 2.096, 9.883], [2.836, 3.386, 5.499], [2.194, 7.564, 6.686], [1.044, 8.215, 9.749], [7.838, 1.337, 8.276], [2.211, 2.904, 9.402], [10.252, 5.822, 10.016], [4.456, 1.588, 6.269], [9.207, 9.274, 9.945], [5.981, 6.407, 11.712], [0.834, 2.782, 12.05], [4.794, 5.545, 9.602], [4.749, 9.502, 9.393], [4.701, 10.456, 10.709], [6.067, 2.542, 13.408], [0.028, 6.51, 5.538], [9.102, 10.083, 12.455], [10.154, 7.907, 7.692], [0.765, 6.935, 10.707], [5.563, 3.87, 5.265], [4.366, 4.037, 7.563], [8.67, 1.123, 12.277], [4.326, 9.26, 6.318], [7.028, 4.199, 5.966], [8.954, 5.308, 9.136], [10.318, 7.683, 11.874], [3.38, 8.829, 8.683], [7.637, 2.713, 6.175], [5.798, 8.276, 9.721], [5.025, 1.935, 12.296], [1.472, 2.885, 6.235], [4.058, 4.732, 11.908], [7.684, 8.126, 11.569], [6.759, 7.25, 10.581], [0.607, 7.782, 6.368], [3.427, 5.371, 10.566], [0.201, 0.11, 6.489], [9.134, 8.772, 11.508], [6.531, 4.041, 12.799], [9.969, 2.021, 12.603], [7.518, 1.701, 13.289], [0.297, 2.798, 15.051], [1.792, 2.91, 7.827], [9.182, 0.542, 6.178], [5.402, 5.27, 12.689], [7.655, 2.298, 9.571], [9.522, 5.233, 7.588], [6.074, 2.374, 9.941], [1.069, 2.409, 10.482], [10.381, 8.952, 8.924], [7.81, 1.194, 6.674], [5.103, 0.162, 6.711], [3.623, 8.076, 7.257], [8.379, 3.782, 9.481], [8.308, 1.435, 10.758], [5.194, 0.178, 8.318], [0.514, 9.245, 5.654], [6.644, 5.122, 7.261], [0.252, 3.848, 5.762], [9.777, 5.136, 6.0], [4.837, 1.602, 10.705], [3.825, 1.952, 20.737], [8.309, 4.967, 5.279], [0.04, 1.826, 20.705], [5.456, 8.509, 22.911], [5.457, 5.79, 22.726], [1.959, 7.044, 24.308], [1.958, 5.79, 22.726], [4.162, 7.007, 20.191], [8.922, 6.028, 20.643], [5.454, 1.789, 24.3], [8.283, 5.032, 18.731], [3.704, 0.496, 24.664], [3.547, 9.917, 21.067], [7.205, 9.626, 23.197], [0.206, 4.381, 23.214], [1.953, 3.264, 22.918], [4.064, 7.898, 18.362], [7.203, 2.936, 24.734], [8.953, 1.789, 24.302], [8.956, 3.267, 22.921], [6.83, 1.642, 19.816], [3.601, 3.495, 19.378], [7.379, 4.643, 21.183], [7.205, 8.19, 24.73], [1.949, 0.54, 22.713], [8.96, 5.795, 22.732], [8.953, 0.542, 22.713], [1.958, 8.511, 22.91], [8.355, 3.223, 16.067], [0.204, 2.935, 24.735], [5.454, 0.538, 22.712], [7.775, 9.456, 17.278], [3.706, 4.379, 23.207], [1.959, 0.777, 20.638], [10.367, 4.525, 20.982], [5.691, 5.676, 20.652], [3.707, 8.192, 24.729], [2.236, 6.284, 20.601], [4.362, 4.922, 15.912], [8.64, 1.025, 20.543], [7.149, 9.959, 21.084], [3.736, 4.714, 21.121], [5.457, 7.042, 24.309], [3.962, 6.502, 16.98], [2.118, 7.718, 19.032], [9.252, 8.888, 14.914], [7.203, 0.494, 24.669], [3.709, 5.747, 24.681], [1.964, 4.803, 19.31], [3.518, 9.477, 17.048], [10.383, 6.073, 14.818], [3.707, 9.627, 23.193], [7.15, 7.186, 20.786], [4.293, 1.104, 18.361], [7.207, 5.747, 24.687], [9.075, 10.028, 19.412], [8.957, 8.513, 22.919], [0.561, 9.752, 21.062], [0.286, 8.618, 19.414], [5.456, 3.263, 22.915], [0.214, 5.748, 24.69], [1.953, 1.789, 24.301], [9.123, 2.29, 18.544], [5.24, 0.438, 20.506], [7.393, 8.715, 19.396], [0.34, 7.048, 20.775], [0.208, 9.629, 23.195], [0.201, 0.494, 24.67], [8.959, 7.046, 24.315], [0.328, 3.404, 19.402], [7.206, 4.381, 23.212], [1.764, 10.332, 18.744], [3.704, 2.936, 24.73], [0.211, 8.192, 24.728], [4.99, 5.694, 14.166], [2.67, 4.027, 15.08], [1.94, 2.268, 19.094], [6.324, 2.649, 17.612], [7.383, 5.932, 17.607], [4.131, 3.524, 17.358], [2.422, 1.348, 16.074], [9.106, 7.098, 14.924], [2.002, 2.197, 13.088], [8.412, 6.77, 16.514], [1.934, 2.556, 14.836], [8.066, 6.417, 13.848], [9.044, 7.493, 19.15], [10.467, 8.83, 17.312], [5.525, 4.219, 19.298], [9.157, 4.238, 13.737], [5.56, 2.726, 14.909], [6.384, 4.94, 16.663], [9.792, 0.81, 16.403], [6.288, 7.038, 18.367], [5.447, 9.35, 19.145], [2.925, 0.443, 17.562], [9.264, 9.643, 16.52], [0.264, 3.742, 17.353], [9.657, 2.554, 16.864], [0.458, 4.298, 12.375]]}, "structure_after_r2SCAN": {"cell_angstrom": [10.5, 10.5, 30.0], "elements": "Si O O Si O O O O O O O O O O Si O O O O Si O Si O Si O O O Si O O Si O Si Si O O O O O Si O O Si Si Si Si Si O O O O O O Si Si O O O Si Si Si Si O O O O O O Si Si O O O O O Hf O O Hf Hf O O O Hf Hf O Hf O Hf O O Hf O O O O O O O O O O Hf Hf O Hf O Hf Hf Hf O O Hf O O O O O O O O Hf O O O O O O Hf O O Hf O Hf Hf O Hf O Hf Hf Hf O O O O O O La V O O V O O V O O O O La O O O O O V V O V O", "tags": "01100000110010110111111101010010011001101110101111100110110000110000011012222112121222122211122222122121112111112111221112112121122211112221212211111111111111111111111111", "positions_angstrom": [[5.218, 5.362, 8.03], [2.31, 6.491, 11.024], [7.718, 6.352, 9.517], [4.324, 3.213, 6.141], [1.137, 1.319, 5.956], [6.629, 0.207, 6.159], [0.399, 10.289, 8.111], [4.559, 6.758, 7.471], [2.428, 4.408, 9.741], [3.551, 2.081, 9.864], [2.836, 3.386, 5.499], [2.194, 7.564, 6.686], [1.047, 8.222, 9.75], [7.838, 1.337, 8.276], [2.217, 2.865, 9.392], [10.251, 5.834, 10.001], [4.456, 1.588, 6.269], [9.206, 9.269, 9.939], [5.99, 6.396, 11.623], [0.877, 2.703, 11.982], [4.761, 5.528, 9.587], [4.753, 9.499, 9.383], [4.705, 10.44, 10.703], [6.123, 2.556, 13.345], [0.028, 6.51, 5.538], [9.076, 10.065, 12.439], [10.154, 7.907, 7.692], [0.768, 6.934, 10.701], [5.563, 3.87, 5.265], [4.366, 4.037, 7.563], [8.709, 1.112, 12.255], [4.326, 9.26, 6.318], [7.028, 4.199, 5.966], [8.958, 5.311, 9.125], [10.32, 7.685, 11.864], [3.38, 8.829, 8.683], [7.637, 2.713, 6.175], [5.821, 8.284, 9.674], [5.06, 1.906, 12.285], [1.472, 2.885, 6.235], [4.074, 4.723, 11.902], [7.684, 8.116, 11.548], [6.778, 7.262, 10.533], [0.607, 7.782, 6.368], [3.414, 5.346, 10.568], [0.201, 0.11, 6.489], [9.129, 8.762, 11.497], [6.574, 4.025, 12.673], [10.048, 1.935, 12.593], [7.571, 1.715, 13.262], [0.474, 2.795, 14.947], [1.792, 2.91, 7.827], [9.182, 0.542, 6.178], [5.457, 5.26, 12.613], [7.666, 2.3, 9.567], [9.522, 5.233, 7.588], [6.089, 2.358, 9.938], [1.063, 2.306, 10.413], [10.381, 8.952, 8.924], [7.81, 1.194, 6.674], [5.103, 0.162, 6.711], [3.623, 8.076, 7.257], [8.37, 3.792, 9.466], [8.355, 1.457, 10.743], [5.194, 0.178, 8.318], [0.514, 9.245, 5.654], [6.644, 5.122, 7.261], [0.252, 3.848, 5.762], [9.777, 5.136, 6.0], [4.85, 1.585, 10.697], [4.094, 1.991, 20.554], [8.309, 4.967, 5.279], [0.26, 1.886, 20.564], [5.696, 8.593, 22.755], [5.697, 5.874, 22.57], [2.199, 7.128, 24.152], [2.198, 5.874, 22.57], [4.39, 7.057, 20.038], [9.158, 6.08, 20.495], [5.694, 1.873, 24.144], [8.523, 5.045, 18.589], [3.944, 0.58, 24.508], [3.779, 9.966, 20.905], [7.445, 9.71, 23.041], [0.446, 4.465, 23.058], [2.193, 3.348, 22.762], [4.287, 7.921, 18.204], [7.442, 3.02, 24.578], [9.193, 1.873, 24.146], [9.195, 3.351, 22.765], [7.052, 1.656, 19.632], [3.816, 3.547, 19.246], [7.61, 4.707, 21.027], [7.445, 8.274, 24.574], [2.189, 0.624, 22.557], [9.2, 5.879, 22.576], [9.192, 0.626, 22.557], [2.198, 8.595, 22.754], [8.537, 3.181, 15.953], [0.443, 3.019, 24.58], [5.694, 0.622, 22.556], [8.032, 9.399, 17.108], [3.945, 4.463, 23.051], [2.187, 0.831, 20.484], [10.61, 4.595, 20.823], [5.919, 5.723, 20.495], [3.947, 8.276, 24.573], [2.456, 6.327, 20.435], [4.547, 4.889, 15.812], [8.881, 1.048, 20.369], [7.392, 10.006, 20.917], [3.967, 4.778, 20.963], [5.696, 7.126, 24.153], [4.178, 6.463, 16.894], [2.346, 7.755, 18.877], [9.522, 8.833, 14.756], [7.442, 0.578, 24.513], [3.949, 5.831, 24.525], [2.176, 4.853, 19.148], [3.731, 9.436, 16.836], [10.569, 5.998, 14.65], [3.946, 9.711, 23.037], [7.382, 7.237, 20.621], [4.516, 1.058, 18.171], [7.447, 5.831, 24.531], [9.311, 10.06, 19.233], [9.197, 8.597, 22.763], [0.788, 9.828, 20.894], [0.524, 8.652, 19.268], [5.696, 3.347, 22.759], [0.454, 5.832, 24.534], [2.192, 1.873, 24.145], [9.339, 2.271, 18.409], [5.478, 0.452, 20.353], [7.634, 8.739, 19.224], [0.576, 7.12, 20.646], [0.447, 9.713, 23.039], [0.441, 0.578, 24.514], [9.199, 7.13, 24.159], [0.545, 3.448, 19.254], [7.445, 4.465, 23.056], [2.024, 10.374, 18.576], [3.943, 3.02, 24.574], [0.45, 8.276, 24.572], [5.131, 5.735, 14.087], [2.858, 4.002, 14.937], [2.156, 2.325, 18.985], [6.545, 2.653, 17.498], [7.607, 5.922, 17.461], [4.322, 3.507, 17.253], [2.628, 1.336, 15.891], [9.319, 7.049, 14.762], [2.112, 2.168, 12.946], [8.665, 6.727, 16.371], [2.105, 2.54, 14.697], [8.222, 6.359, 13.736], [9.292, 7.516, 18.992], [10.727, 8.825, 17.158], [5.756, 4.254, 19.15], [9.229, 4.174, 13.679], [5.648, 2.803, 14.842], [6.594, 4.93, 16.521], [10.006, 0.797, 16.26], [6.53, 7.046, 18.207], [5.691, 9.365, 18.971], [3.168, 0.41, 17.362], [9.518, 9.611, 16.351], [0.47, 3.739, 17.207], [9.871, 2.532, 16.74], [0.484, 4.221, 12.264]]}, "run_times": ["melt and quench of 2 cells with the learned potential PET-MAD, 64 runs (170 atoms): 3,049 to 9,246 s each on 4 vCPUs (AMD EPYC).", "r²SCAN relaxation, 128 runs (170 atoms): 120 to 1,245 s each on 16 vCPUs (AMD EPYC, Intel Xeon).", "HSE06 single point, 4 runs (170 atoms): 857 to 1,393 s each on 16 vCPUs (AMD EPYC, Intel Xeon)."]}